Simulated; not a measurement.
{"series": "TiCpCl3* + AlH2* → TiCpCl2* + AlH2Cl* (Cp is cyclopentadienyl, C5H5), on the clean faces of conductors", "what_changes": "the face", "about": "These values are gathered from the members' own records, and the series may have further members that aren't given here. A pair of members is compared in the methods that have both. The methods disagree on it if two put it in opposite orders, each by more than any stated margin, and it's otherwise too close to tell if one is within that margin. Signs are counted likewise. A percentage is null where the mean size is within the margin. Agreement between methods doesn't show that they're right.", "quantities": [{"quantity": "the reaction's energy, in eV", "methods_and_checks": ["Plane-wave PAW DFT. rev-vdW-DF2 made the structures and vibrations, from starts that learned potentials proposed, and r²SCAN+rVV10, optB88-vdW and RPBE are single points on those structures. optB88-vdW is close kin to rev-vdW-DF2, so their agreement shows little, and RPBE has no dispersion, so it binds large fragments too weakly. A star marks what is adsorbed. Each fragment is alone in its cell on a clean face, where a film that grows is crowded and rough. Energies are electronic, with no zero-point energy unless they say so. Against 9 binding energies of H, O and small molecules on Ru, Rh and Ir, derived from measurements, the mean absolute error was 0.33 eV (29% of the mean size) in rev-vdW-DF2, 0.49 (43%) in r²SCAN+rVV10, 0.33 (29%) in optB88-vdW and 0.29 (25%) in RPBE. In rev-vdW-DF2, all of them were too strong. RPBE's error is mostly that of NH₃ and two alkanes, which it binds too weakly or not at all. In rev-vdW-DF2, 7 differences between them of over 0.2 eV (0.61 on average) were 25% off, and 100% had the right sign. So rev-vdW-DF2 missed our pass mark (0.2 eV and 25%, with differences under 50% off and 85% right in sign). Trends between faces are barely tested. No measured case had a halogen, a precursor or a large ligand, or was on Mo or a compound. In all 26 whole reactions that were checked against tabulated enthalpies (of metal halides, carbonyls and RuO₄), all four methods put the way from the gaseous precursor to the film too far uphill, by a mean 1.6 to 1.9 eV a molecule (47% to 57% of the mean size). Their spread doesn't show this error, and how it's shared among the steps is unknown."], "members": [{"member": "Al₃Ti(110)", "note": "TiCpCl3* is taken as it lands from the gas, with no full bond from its Ti to the slab. A form with one may be much lower, and may be the one in which it lands on another face. TiCpCl3* has a moment in r²SCAN+rVV10 that differs from rev-vdW-DF2's by over 2 μB, so that energy may include the slab's own magnetism. TiCpCl2* has a moment in r²SCAN+rVV10 that differs from rev-vdW-DF2's by over 2 μB, so that energy may include the slab's own magnetism.", "rev-vdW-DF2": -1.17, "r²SCAN+rVV10": -1.24, "optB88-vdW": -1.06, "RPBE": -0.77}, {"member": "γ-TiAl(110)", "note": "TiCpCl3* is taken as it lands from the gas, with no full bond from its Ti to the slab. A form with one may be much lower, and may be the one in which it lands on another face. TiCpCl3* has a moment, but r²SCAN+rVV10 would make the whole slab a magnet. So that method ran without spin, and its energy includes rev-vdW-DF2's change with spin, of -0.10 eV. TiCpCl3* has a moment in RPBE that differs from rev-vdW-DF2's by over 2 μB, so that energy may include the slab's own magnetism. AlH2Cl* is 0.14 eV higher in rev-vdW-DF2 in the lowest pose found with no bond past the usual limit. TiCpCl2* has a moment, but r²SCAN+rVV10 would make the whole slab a magnet. So that method ran without spin, and its energy includes rev-vdW-DF2's change with spin, of -0.02 eV. TiCpCl2* has a moment in RPBE that differs from rev-vdW-DF2's by over 2 μB, so that energy may include the slab's own magnetism.", "rev-vdW-DF2": -1.33, "r²SCAN+rVV10": -1.45, "optB88-vdW": -1.2, "RPBE": -0.81}], "agreement": {"margin": 0.05, "all methods but RPBE": {"on_each_member's_sign": {"agree": 2, "disagree": 0}, "on_each_pair's_order": {"agree": 1, "disagree": 0}}, "all methods": {"on_each_member's_sign": {"agree": 2, "disagree": 0}, "on_each_pair's_order": {"agree": 0, "disagree": 0, "too_close_to_tell": 1}}, "r²SCAN+rVV10 against rev-vdW-DF2": {"on_each_member's_sign": {"agree": 2, "disagree": 0}, "on_each_pair's_order": {"agree": 1, "disagree": 0}, "mean_difference": -0.095, "mean_absolute_difference_as_percent_of_the_mean_size": 7.6, "mean_absolute_difference_in_changes_between_members_as_percent_of_their_mean_size": 31.2}, "optB88-vdW against rev-vdW-DF2": {"on_each_member's_sign": {"agree": 2, "disagree": 0}, "on_each_pair's_order": {"agree": 1, "disagree": 0}, "mean_difference": 0.12, "mean_absolute_difference_as_percent_of_the_mean_size": 9.6, "mean_absolute_difference_in_changes_between_members_as_percent_of_their_mean_size": 12.5}, "RPBE against rev-vdW-DF2": {"on_each_member's_sign": {"agree": 2, "disagree": 0}, "on_each_pair's_order": {"agree": 0, "disagree": 0, "too_close_to_tell": 1}, "mean_difference": 0.46, "mean_absolute_difference_as_percent_of_the_mean_size": 36.8, "mean_absolute_difference_in_changes_between_members_as_percent_of_their_mean_size": 75.0}}}, {"quantity": "the barrier, as the rise from the reactants to the highest of them, the top and the products, in eV", "methods_and_checks": ["Plane-wave PAW DFT. rev-vdW-DF2 made the structures and vibrations, from starts that learned potentials proposed, and r²SCAN+rVV10, optB88-vdW and RPBE are single points on those structures. optB88-vdW is close kin to rev-vdW-DF2, so their agreement shows little, and RPBE has no dispersion, so it binds large fragments too weakly. A star marks what is adsorbed. Each fragment is alone in its cell on a clean face, where a film that grows is crowded and rough. Energies are electronic, with no zero-point energy unless they say so. Against 15 barriers of small molecules on Ru, Rh, Ir and NiAl, derived from measurements (three are those of functionals that match molecular beams, one of them RPBE), the mean absolute error was 0.41 eV (46% of the mean size) in rev-vdW-DF2, 0.50 (55%) in r²SCAN+rVV10, 0.35 (39%) in optB88-vdW and 0.16 (18%) in RPBE. On average rev-vdW-DF2 put the 7 from the gas 0.56 eV (77%) too low, the 5 splittings on the surface 0.29 eV (31%) too low and the 3 recombinations 0.28 eV (22%) too high. In rev-vdW-DF2, 29 differences between them of over 0.2 eV (0.87 on average) were 58% off, and 86% had the right sign. So rev-vdW-DF2 missed our pass mark (0.2 eV and 25%, with differences under 50% off and 85% right in sign). RPBE met it. Trends between faces are barely tested. No measured case had a halogen, a precursor or a large ligand, or was on Mo or a silicide. In all 26 whole reactions that were checked against tabulated enthalpies (of metal halides, carbonyls and RuO₄), all four methods put the way from the gaseous precursor to the film too far uphill, by a mean 1.6 to 1.9 eV a molecule (47% to 57% of the mean size). Their spread doesn't show this error, and how it's shared among the steps is unknown."], "members": [{"member": "Al₃Ti(110)", "note": "On the lowest proposed path DFT couldn't converge this step's saddle, so the barrier is only an estimate, which may be too high or too low. TiCpCl3* is taken as it lands from the gas, with no full bond from its Ti to the slab. A form with one may be much lower, and may be the one in which it lands on another face. TiCpCl3* has a moment in r²SCAN+rVV10 that differs from rev-vdW-DF2's by over 2 μB, so that energy may include the slab's own magnetism. TiCpCl2* has a moment in r²SCAN+rVV10 that differs from rev-vdW-DF2's by over 2 μB, so that energy may include the slab's own magnetism. The top has a moment in r²SCAN+rVV10 that differs from rev-vdW-DF2's by over 2 μB, so that energy may include the slab's own magnetism.", "rev-vdW-DF2": 0.4, "r²SCAN+rVV10": 0.35, "optB88-vdW": 0.43, "RPBE": 0.69}, {"member": "γ-TiAl(110)", "note": "TiCpCl3* is taken as it lands from the gas, with no full bond from its Ti to the slab. A form with one may be much lower, and may be the one in which it lands on another face. TiCpCl3* has a moment, but r²SCAN+rVV10 would make the whole slab a magnet. So that method ran without spin, and its energy includes rev-vdW-DF2's change with spin, of -0.10 eV. TiCpCl3* has a moment in RPBE that differs from rev-vdW-DF2's by over 2 μB, so that energy may include the slab's own magnetism. AlH2Cl* is 0.14 eV higher in rev-vdW-DF2 in the lowest pose found with no bond past the usual limit. TiCpCl2* has a moment, but r²SCAN+rVV10 would make the whole slab a magnet. So that method ran without spin, and its energy includes rev-vdW-DF2's change with spin, of -0.02 eV. TiCpCl2* has a moment in RPBE that differs from rev-vdW-DF2's by over 2 μB, so that energy may include the slab's own magnetism. The top has a moment, but r²SCAN+rVV10 would make the whole slab a magnet. So that method ran without spin, and its energy includes rev-vdW-DF2's change with spin, of -0.03 eV. The top has a moment in RPBE that differs from rev-vdW-DF2's by over 2 μB, so that energy may include the slab's own magnetism.", "rev-vdW-DF2": 0.3, "r²SCAN+rVV10": 0.28, "optB88-vdW": 0.31, "RPBE": 0.52}], "agreement": {"margin": 0.05, "all methods but RPBE": {"on_each_member's_sign": {"agree": 2, "disagree": 0}, "on_each_pair's_order": {"agree": 1, "disagree": 0}}, "all methods": {"on_each_member's_sign": {"agree": 2, "disagree": 0}, "on_each_pair's_order": {"agree": 1, "disagree": 0}}, "r²SCAN+rVV10 against rev-vdW-DF2": {"on_each_member's_sign": {"agree": 2, "disagree": 0}, "on_each_pair's_order": {"agree": 1, "disagree": 0}, "mean_difference": -0.035, "mean_absolute_difference_as_percent_of_the_mean_size": 10.0, "mean_absolute_difference_in_changes_between_members_as_percent_of_their_mean_size": 30.0}, "optB88-vdW against rev-vdW-DF2": {"on_each_member's_sign": {"agree": 2, "disagree": 0}, "on_each_pair's_order": {"agree": 1, "disagree": 0}, "mean_difference": 0.02, "mean_absolute_difference_as_percent_of_the_mean_size": 5.7, "mean_absolute_difference_in_changes_between_members_as_percent_of_their_mean_size": 20.0}, "RPBE against rev-vdW-DF2": {"on_each_member's_sign": {"agree": 2, "disagree": 0}, "on_each_pair's_order": {"agree": 1, "disagree": 0}, "mean_difference": 0.255, "mean_absolute_difference_as_percent_of_the_mean_size": 72.9, "mean_absolute_difference_in_changes_between_members_as_percent_of_their_mean_size": 70.0}}}]}